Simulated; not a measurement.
{"property": "migration barrier of a dopant or an impurity", "host": "WSe2", "host_structure": "bulk 2H", "guest": "Pd", "defect": "interstitial Pd", "charge": 0, "unpaired_electrons": 0, "choice_of_charge": "A rough first look in r²SCAN tried the charges +2, +1 and 0. This one was taken as the lowest of those over part of the gap. It needn't be the stable one at a given Fermi level.", "definition": "The highest point of the lowest path that was found on which the guest can travel without end in at least one direction, counted from the defect's lowest form (a form is a relaxed local minimum), at a fixed charge and spin. As for diffusion in equilibrium, the path needn't pass through that form, though a guest that starts there has to get out of it first. The guest may take a host atom's site while that atom stays beside it (within 3.3 Å for the lowest form, unless the path has a lower one, and about 4.7 Å on the way, or 0.3 Å more in the larger cell). It leaves out the energy to form the defect, and any trapping at others.", "method": "Plane-wave PAW DFT in our DFT code, on the host's measured lattice (Schutte et al., 1987, doi:10.1016/0022-4596(87)90057-0), with the supercell fixed and all atoms free, but for one far atom in each layer, whose two coordinates along the layer were fixed to keep the layers in register. Forms were relaxed from many starts and joined by climbing-image elastic bands, in r²SCAN at 420 eV, in 72 sites with one mean-value k-point. The search then went on from its low forms and hops in 192 sites with one mean-value k-point. In all it took 90 relaxations and 40 bands in r²SCAN. r²SCAN's barrier is from single points on the deciding structures, at 520 eV with 2×2×2 k-points. HSE06's adds to each of those the change from r²SCAN to HSE06 in the 72-site cell, where both relaxed the forms and the bands. HSE06 had no search of its own. The barrier has no spin polarisation. Single points at 420 eV, with the searches' k-points, then tested the lowest form and the highest saddle against r²SCAN's triplet and, if that lay under 2.5 eV above, against a start with opposite spins. Warnings about magnetism can come from those. There is no zero-point, thermal, spin–orbit or added dispersion term.", "known_errors": "Against measured barriers of interstitials, r²SCAN missed 13 in covalent semiconductors, mostly silicon, by 0.11 eV on average (at worst 0.75 too low); 5 of H, Li and He in TiO₂, SnO₂ and In₂O₃ by 0.42 eV on average (at worst 1.15 too low); and 10 loosely measured ones, most in nitrides, by 0.43 eV on average (at worst 1.15 too low). HSE06 did about as well. None was of a halogen or in HfO₂, ZrO₂ or Al₂O₃, and a measured barrier can include trapping or be along a harder direction. The search can miss a lower form or path. A second one, with other random starts and twice the effort, moved 3 of 97 barriers by over 0.1 eV. VASP, on the same structures, came within 0.02 eV of 18 r²SCAN barriers of closed-shell defects in hosts with a gap, on average, and 0.11 at worst.", "migration_barrier_eV": {"r2SCAN": 0.64, "HSE06": 0.62}, "r2SCAN_barrier_is_for_travel": "within the (0 0 1) plane", "directions": {"about": "These are r²SCAN's as relaxed, and those by extent count from form A. Directions and planes are in the conventional cell, and stand for their equivalents, which together may span more dimensions than one path does. All but the lowest had a lighter search, and so are upper bounds.", "r2SCAN_barriers_by_extent_of_travel_eV": {"within the (0 0 1) plane": 0.63}}, "path": {"about": "Structures and energies here are r²SCAN's as relaxed, before the final single points, and energies count from form A. A letter stands for all of a form's copies by symmetry, and a hop may be taken either way. Up to five of the lowest forms are listed, with those on the path. Other atoms than those named may lie well off their sites.", "forms": {"A": {"r2SCAN_energy_eV": 0.0, "is": "Pd between the sites. Nearest to the guest are 4 Se at 2.30 to 2.39 Å and 1 W at 2.79 Å."}, "B": {"r2SCAN_energy_eV": 0.19, "is": "Pd between the sites. Nearest to the guest are 6 Se at 2.55 to 2.56 Å."}, "C": {"r2SCAN_energy_eV": 3.75, "is": "Pd on a site of Se, with a displaced Se atom 2.3 Å from it. Nearest to the guest are 1 Se at 2.33 Å and 3 W at 2.62 to 2.80 Å."}, "D": {"r2SCAN_energy_eV": 4.61, "is": "Pd between the sites. Nearest to the guest are 4 Se at 2.36 to 2.60 Å and 3 W at 2.54 to 2.59 Å."}}, "hops": [{"hop": 1, "between": ["B", "A"], "largest_moves": "Pd by 1.9 Å", "r2SCAN_energies_along_it_eV": [0.19, 0.35, 0.63, 0.2, 0.0], "is_the_highest": true}], "a_sequence_of_hops_that_repeats": [1, 1], "at_the_highest_saddle": "Nearest to the guest are 3 Se at 2.31 to 2.36 Å."}, "r2SCAN_as_relaxed_by_sites_in_the_supercell_eV": {"72": 0.67, "192": 0.64, "72, for the larger cell's form and saddle": 0.67}, "structures": {"about": "The cells are the host's measured ones. The atoms are those within 4.5 Å of the guest, in Å from it, as r²SCAN relaxed them. The saddle needn't lie beside the lowest form.", "space_group": "P6_3/mmc (194)", "conventional_cell_ang": [[3.282, 0.0, 0.0], [-1.641, 2.842, 0.0], [0.0, 0.0, 12.96]], "supercell_ang": [[13.128, 0.0, 0.0], [-6.564, 11.369, 0.0], [0.0, 0.0, 25.92]], "lowest_form": ["Pd 0.00 0.00 0.00", "Se 0.00 0.00 2.30", "Se -1.79 -1.03 -1.19", "Se 1.80 -1.03 -1.19", "Se 0.01 2.08 -1.19", "W 0.00 0.00 -2.79", "Se -1.64 -2.82 2.11", "Se -3.26 -0.01 2.11", "Se 1.64 -2.82 2.11", "Se -1.62 2.83 2.11", "Se 3.27 -0.01 2.11", "Se 1.63 2.83 2.11", "Se 0.00 -3.79 -1.19", "Se -3.28 1.90 -1.19", "Se 3.29 1.90 -1.19", "W -1.68 -0.97 3.83", "W 1.69 -0.97 3.83", "W 0.00 1.95 3.83", "W -1.64 -2.88 -2.88", "W 1.65 -2.87 -2.87", "W -3.31 0.02 -2.88", "W -1.67 2.87 -2.88", "W 3.32 0.02 -2.87", "W 1.67 2.87 -2.87"], "highest_saddle": ["Pd 0.00 0.00 0.00", "Se -0.91 0.53 2.05", "Se -0.86 -1.57 -1.53", "Se 0.93 1.53 -1.53", "Se 0.74 -2.30 1.87", "Se 2.37 0.52 1.87", "Se 2.42 -1.40 -1.49", "Se -2.46 1.42 -1.45", "W -0.81 0.47 -3.11", "Se -2.49 -2.32 1.86", "Se 0.76 3.33 1.86", "W -0.89 -1.42 3.60", "W 0.79 1.48 3.60", "W 0.82 -2.39 -3.18", "W 2.48 0.49 -3.18", "W 2.40 -1.38 3.53"]}, "warnings_in_any_run_including_those_set_aside": {"cutoff_below_recommended": "The cutoff of 420 eV is below the recommended 500 eV.", "lost_moment": "An atom or the cell lost its initial magnetic moment.", "changed_spin": "The magnetic moment of an atom or the cell changed by 0.2 Bohr magnetons between two SCF runs.", "neb_end_point": "The last end point has a residual force of 0.315 eV/Å, so the barrier from this end point is underestimated.", "barrier_in_doubt": "The path is highest at an end point, so it has no barrier, to the accuracy of force_tolerance."}, "run_times": ["a first look at one charge, with several r²SCAN relaxations side by side, in our DFT code (73 atoms): 959 s on 16 vCPUs (AMD EPYC).", "a stretch of the search, which is many r²SCAN relaxations and elastic bands, in our DFT code, 2 runs (73 atoms): 6,346 to 6,757 s each on 16 vCPUs (AMD EPYC, Intel Xeon).", "r²SCAN single point, in our DFT code, 2 runs (73 atoms): 28 to 36 s each on 16 vCPUs (AMD EPYC).", "a stretch of the search, which is many r²SCAN relaxations and elastic bands, in our DFT code (193 atoms): 6,553 s on 32 vCPUs (AMD EPYC).", "r²SCAN single point, at the higher cutoff and on the finer mesh, in our DFT code, 3 runs (193 atoms): 660 to 719 s each on 16 vCPUs (AMD EPYC).", "relaxations in r²SCAN and then in HSE06, in our DFT code, 2 runs (73 atoms): 165 to 179 s each on 16 vCPUs (AMD EPYC).", "elastic bands in r²SCAN and then in HSE06, with their ends' relaxations, in our DFT code (73 atoms): 722 s on 16 vCPUs (AMD EPYC).", "HSE06 single point, in our DFT code (73 atoms): 121 s on 16 vCPUs (AMD EPYC).", "r²SCAN single points that test a closed shell against spin-polarised states, in our DFT code (193 atoms): 567 s on 32 vCPUs (AMD EPYC).", "r²SCAN and HSE06 single points that test a closed shell against spin-polarised states, in our DFT code, 2 runs (73 atoms): 693 to 774 s each on 16 vCPUs (AMD EPYC)."]}